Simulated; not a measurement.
{"film": "amorphous InGaZnO₄", "defect": "an oxygen vacancy", "series": "Oxygen vacancies in amorphous InGaZnO₄, from site to site", "method": "Plane-wave PAW DFT in our DFT code, at the one k-point (¼, ¼, ¼) and at the film's own fixed lattice. r²SCAN found the structures, with the middle of a smooth cutoff at 330 eV in the searches and then at 540 eV. HSE06, DD-PBE0 and HISS are single points at those structures, at 510 eV. DD-PBE0 has 1/ε∞ = 0.276 of exact exchange, by the film's calculated ε∞, and HISS is a double range-separated hybrid. An even number of electrons was relaxed without spin, and then tested for a lower magnetic state in r²SCAN, but in the hybrids only at saddles with a narrow gap. \"HSE06, relaxed\" is no single point, but has each structure converged again in HSE06. At each charge DFT relaxed starting structures about the site, and for a full shell that stayed there a learned potential proposed more. The lowest form at the site was taken, which needn't be the lowest in the cell. Where hops were searched, it then settled, step by step, into any lower minimum that it reaches with its electrons kept, either over less than 0.2 eV or, if that minimum is no hop away, by a way no higher than its lowest hop. Values are for the settled form unless they say otherwise. A vacancy lies at that O site of the perfect film which is left over when all O are matched to those by the least movement, so it can move while trapped electrons stay on some of the same metals. An ionised one often settles at another site, and its main level then includes that move. Annealing, which wasn't done, would let an ionised one find lower sites and the glass close up further about it, and so raise its levels. A formation energy has the Fermi level at the conduction edge, counts O from ½O₂ and H from ½H₂ at rest, and has Kumagai and Oba's correction for a charge's images. A level (q/q′) is the Fermi level at which those charges tie. Levels are counted from the same method's conduction edge in the perfect cell, with its atoms at rest, so a negative one is in the gap and a positive one in the band. That edge is at Γ, from a 2×2×2 mesh. Electrons that spread over more than a quarter of the atoms are the band's, and give no value. Atoms' shares and charges, lengths and harmonic wavenumbers are r²SCAN's. A free energy adds the ideal gas and three modes for each atom that comes or goes, and no other change in the film's vibrations or edges. To see whether the glass itself had relaxed, each full shell's form was undone, with any missing O put back in the best of up to 25 holes. A form one hop away wasn't, and may include such a gain. It's the end of one of the lowest few hops, and others may end lower. In, Ga and Zn count as bonded to O within 2.65, 2.35 and 2.5 Å, and to H within 2.45, 2.2 and 2.25. A bond to O is broken or made if it passes that by 0.15 Å on both sides. Coordinates are in Å from the O, the vacant site, the H or the middle of two H.", "film's_making": "The film is modelled by 8 cubic, periodic and stoichiometric cells of 168 atoms, with no surface and no hydrogen of their own. A learned potential cooled each from a melt, at 10 K/ps from 1,900 to 700 K, at no pressure. r²SCAN relaxed the cells to zero pressure, though a cube keeps a shear stress of about 1 GPa, and aged them: it put a vacancy (neutral, and +2) or a proton at each O, or a hydride beside each metal atom, relaxed, undid that and relaxed again, and kept any form that was over 0.04 eV lower with no O–O or metal–metal bond. A wider search can still find lower ones. A sputtered or ALD film isn't made so, and its structure may differ.", "known_errors": "At 34 sites r²SCAN's search was repeated with twice the effort and another seed. Of their 60 forms, 49 kept their energy within 0.05 eV. Seven came out lower, by up to 0.4 eV (about 30% of r²SCAN's gap), and four higher, by up to 0.75. Forms in five compositions were relaxed again in cells eight times as large, in r²SCAN at the lower cutoff and with no new search. Some bare vacancies then gave their electrons to the band, and fell by 0.4 to 1.5 eV (30% of r²SCAN's gap or more), so the small cell can hold forms that a film wouldn't. They were all three neutral ones whose filled level lay within 0.3 eV of the conduction edge, three of 13 from there to 0.7, and seven of nine at +1 within 0.6, but none of 13 deeper forms. With electrons kept at the defect, 39 levels moved by 0.05 eV (root mean square; 4% of that gap), and 81 formation energies by 0.06, but 20 others, in which more than five atoms move over 0.5 Å, by 0.18 (15%). At the same structures, 16 r²SCAN levels differed in VASP by 0.04 eV, and 40 formation energies by 0.07 (root mean squares; 3 and 5% of the gap). From each method's conduction edge, 29 levels lay on average 0.57 eV higher in r²SCAN than in the RPA with G₀W₀'s edge, and 0.40 higher in HSE06 (19 and 14% of G₀W₀'s gap). DD-PBE0's and HISS's differed from the RPA's by 2 and 5% of it (root mean squares), though their gaps are 17% wider. Where the ionised vacancy barely stays at its site, how far it settles depends on the search. ", "lab_check": "We found no measured thermodynamic level or formation energy of this defect in an amorphous film, so those and their trends with composition are unchecked. In crystalline ZnO, each method makes the vacancy deep, with no stable +1 charge, as is observed. Its filled level's depth there was 32% (1.0 eV) less than its absorption peak's energy in HSE06, which misses our bar of 0.8 eV, and 9 to 11% less in DD-PBE0 and HISS. With no bar set, 53 neutral vacancies' filled levels in amorphous InGaZnO₄ were compared with the mean optical depths of states in two sorts of transistor, which were put down to vacancies only by comparison with DFT. On average HSE06's were 17 and 31% too shallow, DD-PBE0's 36 and 13% too deep, and HISS's within 15%. HSE06's gap of amorphous InGaZnO₄ is 21% under measured ones, and DD-PBE0's and HISS's are 8 to 9% over.", "cell": {"atoms": "In24 Ga24 Zn24 O96", "side_Å": 12.84, "film's_density_g/cm³": 5.84}, "site": "cell 5, site 89 (InZn3), an O that was chosen at random, apart from its cell's others", "that_O_in_the_perfect_film": {"its_metals_(and_how_many_O_each_has)": "Zn at 1.95 Å (4 O), Zn at 1.99 Å (5 O), Zn at 2.07 Å (4 O), In at 2.08 Å (5 O)", "Bader_charge_e": -1.29, "electron's_potential_energy_over_the_mean_at_O_eV": 0.08, "atoms_within_3.5_Å_xyz": "O 0.00 0.00 0.00; Zn -0.52 1.86 0.31; Zn 0.96 0.04 -1.74; Zn 1.68 0.29 1.17; In -1.44 -1.50 0.13; O 2.70 -0.32 -0.41; O 1.29 2.23 1.00; O -2.82 0.30 -0.02; O 0.13 -1.67 -2.53; O -0.12 -3.16 -0.10; O -1.33 2.62 -1.38; O 1.38 -0.36 2.97; O -2.31 -1.49 2.05; Zn -0.62 -1.25 3.15"}, "cell's_gap_eV": {"r²SCAN": 1.36, "HSE06": 2.48, "DD-PBE0": 3.43, "HISS": 3.39, "HSE06, relaxed": 2.52}, "calculated_static_permittivity_in_the_correction": 13.1, "charges": [{"charge": "+2", "starting_structures": "28, of which 3 went to another place or bonding", "film's_change": {"furthest_move": "O by 1.23 Å", "move_over_0.5_Å": "4 O, 3 Zn, 1 In and 1 Ga", "bonds_broken": "2 In–O, 2 Ga–O and 3 Zn–O", "bonds_made": "4 In–O, 1 Ga–O and 4 Zn–O"}, "atoms_within_3.5_Å_xyz": "Zn -0.78 1.78 0.26; In -1.40 -1.72 -0.02; O -2.29 0.32 -0.13; O -0.23 -1.40 -1.87; Zn 1.23 -0.09 -2.08; O 1.00 2.12 0.84; O 2.62 -0.38 -0.36; Zn 2.31 0.62 1.34; O -2.14 -1.45 1.94; O 1.50 -0.29 2.87; O 0.02 -3.26 -0.12; Zn -0.44 -1.27 3.03; O -1.54 2.86 -1.20; Ga 1.03 -2.85 -1.70", "formation_energy_eV": {"r²SCAN": 3.17, "HSE06": 3.4, "DD-PBE0": 4.27, "HISS": 4.53, "HSE06, relaxed": 3.45}, "of_which_the_images'_correction_in_r²SCAN_eV": 0.42, "a_lower_form_one_hop_away": {"hop": "the vacancy moves", "barrier_in_r²SCAN_eV": 0.65, "formation_energy_eV": {"r²SCAN": 2.94, "HSE06": 3.08, "DD-PBE0": 3.92, "HISS": 4.06, "HSE06, relaxed": 3.14}}}, {"charge": "+1", "starting_structures": "5, of which 4 gave electrons to the conduction band", "trapped_electrons": {"of_the_highest_filled_level": "In with 4 O has 22% (and gains 0.39 e), Zn with 3 O has 7% (and gains 0.10 e), Zn with 3 O has 5% (and gains 0.09 e)", "closest_of_those_metals": "Zn–Zn at 2.95 Å, against 2.84 in the perfect film"}, "film's_change": {"furthest_move": "Zn by 0.83 Å", "move_over_0.5_Å": "2 Zn and 1 O", "bonds_broken": "1 Zn–O", "bonds_made": "2 Zn–O"}, "trapped_electrons'_Kohn–Sham_level_eV": {"r²SCAN": -0.35, "HSE06": -0.81, "DD-PBE0": -1.62, "HISS": -1.25, "HSE06, relaxed": -0.95}, "formation_energy_eV": {"r²SCAN": 3.94, "HSE06": 4.05, "DD-PBE0": 4.52, "HISS": 4.89, "HSE06, relaxed": 4.07}, "of_which_the_images'_correction_in_r²SCAN_eV": 0.12}, {"charge": "0", "starting_structures": "32, of which 9 gave electrons to the conduction band", "trapped_electrons": {"of_the_highest_filled_level": "In with 4 O has 16% (and gains 0.58 e), Zn with 3 O has 15% (and gains 0.41 e), Zn with 4 O has 10% (and gains 0.20 e)", "closest_of_those_metals": "In–Zn at 2.79 Å, against 3.41 in the perfect film"}, "film's_change": {"furthest_move": "In by 0.88 Å", "move_over_0.5_Å": "1 In, 2 Zn and 2 O", "bonds_broken": "2 In–O and 2 Zn–O", "bonds_made": "1 In–O, 1 Ga–O and 1 Zn–O"}, "atoms_within_3.5_Å_xyz": "Zn 0.88 0.00 -1.36; In -1.19 -1.23 0.04; Zn -0.65 1.68 0.26; O 1.09 2.19 0.97; O 2.64 -0.36 -0.33; O -2.76 0.45 -0.03; Zn 2.35 0.65 1.42; O 0.27 -1.64 -2.54; O -0.06 -3.12 -0.12; O -2.18 -1.40 1.96; Zn -0.49 -1.19 3.04; O -1.47 2.70 -1.24; O 2.07 1.57 -2.07; O 1.53 -0.27 2.94", "trapped_electrons'_Kohn–Sham_level_eV": {"r²SCAN": -0.64, "HSE06": -1.26, "DD-PBE0": -2.11, "HISS": -1.78, "HSE06, relaxed": -1.31}, "formation_energy_eV": {"r²SCAN": 3.57, "HSE06": 3.36, "DD-PBE0": 3.44, "HISS": 3.91, "HSE06, relaxed": 3.33}, "a_lower_form_one_hop_away": {"hop": "the vacancy moves", "barrier_in_r²SCAN_eV": 1.02, "formation_energy_eV": {"r²SCAN": 3.24, "HSE06": 3.01, "DD-PBE0": 3.06, "HISS": 3.37, "HSE06, relaxed": 2.99}}}], "level_(+2/0)_from_the_conduction_edge_eV": {"r²SCAN": 0.2, "HSE06": -0.02, "DD-PBE0": -0.41, "HISS": -0.31, "HSE06, relaxed": -0.06}, "that_level_with_the_lower_forms_one_hop_away_eV": {"r²SCAN": 0.15, "HSE06": -0.03, "DD-PBE0": -0.43, "HISS": -0.34, "HSE06, relaxed": -0.08}, "stable_charge_at_the_conduction_edge,_before_any_hop": {"r²SCAN": "+2", "HSE06": "0", "DD-PBE0": "0", "HISS": "0", "HSE06, relaxed": "0"}, "those_methods_agree_on_it": false, "levels_with_every_charge_at_the_chosen_site_eV": {"(+2/+1)": {"r²SCAN": 0.77, "HSE06": 0.64, "DD-PBE0": 0.25, "HISS": 0.36, "HSE06, relaxed": 0.61}, "(+1/0)": {"r²SCAN": -0.37, "HSE06": -0.68, "DD-PBE0": -1.08, "HISS": -0.98, "HSE06, relaxed": -0.73}}, "correlation_energy_U_there,_the_second_electron's_level_less_the_first's_eV": {"r²SCAN": -1.14, "HSE06": -1.33, "DD-PBE0": -1.33, "HISS": -1.33, "HSE06, relaxed": -1.35}, "notes": ["At charge +2, the film doesn't go back once the defect is undone, but in r²SCAN stays 0.21 eV over where it began.", "At charge +1, in r²SCAN, the highest filled level lies over the conduction edge or within 0.6 eV of it, so in a larger cell the band may take its electrons.", "At charge 0, the film doesn't go back once the defect is undone, but in r²SCAN stays 0.21 eV over where it began."], "note_on_the_runs": "A run of rough relaxations has up to four, with the time of all and the steps of the longest.", "run_times": ["rough r²SCAN relaxations of a search, in our DFT code, 9 runs (167 to 168 atoms): 52 to 465 s each on 4 vCPUs (AMD EPYC).", "relaxations with a learned potential, and not DFT, 2 runs (167 atoms): 6 s each on one shared H100.", "rough r²SCAN relaxations of a search, in our DFT code, 28 runs (167 to 168 atoms): 75 to 651 s each on 8 vCPUs (AMD EPYC, Intel Xeon).", "r²SCAN relaxation and single point, in our DFT code, 5 runs (167 to 168 atoms): 200 to 385 s each on 8 vCPUs (AMD EPYC).", "single points in HSE06, DD-PBE0, HISS, with the search for lower states, in our DFT code, 3 runs (167 to 168 atoms): 41 to 47 s each on one H200.", "HSE06 relaxation and single point, in our DFT code, 3 runs (167 to 168 atoms): 19 to 22 s each on one H200.", "single points in HSE06, DD-PBE0, HISS, with the search for lower states, in our DFT code (167 atoms): 176 s on one H100.", "HSE06 relaxation and single point, in our DFT code (167 atoms): 59 s on one H100.", "the molecule O₂ in each method, in our DFT code (2 atoms): 231 s on 8 vCPUs (AMD EPYC).", "r²SCAN force constants by finite differences, in our DFT code (168 atoms): 211 s on 8 vCPUs (AMD EPYC).", "r²SCAN relaxation and single point, in our DFT code (168 atoms): 12 s on one H200.", "single points in r²SCAN, HSE06, DD-PBE0, HISS, with the search for lower states, in our DFT code (168 atoms): 130 s on one H100.", "single points in HSE06, with the search for lower states, in our DFT code (168 atoms): 35 s on one H200."]}